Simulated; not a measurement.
{"formula": "LaAg3Cl6", "space_group": "R-3", "property": "relaxed structure and formation energy", "method": {"name": "r²SCAN+rVV10", "program": "dft"}, "notes": ["The hull is built from a list of measured and predicted phases of these elements, in the same method. Most of those were relaxed by a learned potential and then loosely by DFT, which in a few left the potential's cell as it was.", "In our tests the cohesive energies of 22 transition metals missed by 0.4 eV per atom on average, and a compound carries its elements' errors in proportion.", "A label such as Ag1 counts that element's sites, in the structure's order.", "The formation energy is relative to fcc Ag, double hcp La and Cl₂ molecules.", "Our list of phases has no other structure of this formula, so none was compared.", "r²SCAN+rVV10 puts Cu's and Ag's filled d levels too high, so such a compound's gap is typically 1 to 2 eV too narrow, and can close."], "structure": {"cell": {"a": 6.768, "c": 19.72}, "sites": [["Ag", "3a", 0, 0, 0], ["Ag", "6c", 0, 0, 0.3182], ["La", "3b", 0, 0, 0.5], ["Cl", "18f", 0.0039, 0.3478, 0.2543]], "relaxed_in": "r²SCAN+rVV10", "before_relaxation": {"source": "a calculated one from the Alexandria database", "space_group": "P-1", "cell": {"a": 6.998, "b": 7.008, "c": 7.558, "alpha": 63.22, "beta": 89.89, "gamma": 60.53}, "sites": [["Ag", "1a", 0, 0, 0], ["Ag", "2i", 0.3015, 0.3959, 0.914], ["La", "1f", 0.5, 0, 0.5], ["Cl", "2i", 0.1045, 0.1611, 0.2341], ["Cl", "2i", 0.2616, 0.135, 0.7663], ["Cl", "2i", 0.3991, 0.4938, 0.2341]]}}, "values": {"formation_energy_eV_per_atom": -1.472, "energy_above_hull_meV_per_atom": 80, "cohesive_energy_eV_per_atom": 3.63, "band_gap_eV": 3.5, "gap_is_direct": false, "least_direct_gap_eV": 3.58, "density_g_per_cm3": 4.3, "volume_Å3_per_atom": 26.08, "magnetic_order": "none", "dimensions_of_bonding": 3, "is_polar": false, "nearest_neighbours_Å": {"Ag–Cl": 2.66, "La–Cl": 2.79}, "neighbours": {"Ag1": "6 Cl at 2.73 Å [AgCl₆ octahedron]", "Ag2": "6 Cl (3 at 2.66 and 3 at 2.87 Å) and 1 La at 3.58 Å [AgCl₆ octahedron, angles 83 to 99°]", "La": "6 Cl at 2.79 Å and 2 Ag at 3.58 Å [LaCl₆ octahedron, angles 86 to 94°]", "Cl": "3 Ag (1 at 2.66, 1 at 2.73 and 1 at 2.87 Å) and 1 La at 2.79 Å"}, "shortest_distances_of_other_pairs_Å": {"Ag–Ag": 3.92}, "lowest_mixture_of_other_formulas": [{"formula": "AgCl", "space_group": "Fm-3m", "share_of_atoms": 0.6, "formation_energy_eV_per_atom": -0.673, "structure_is_from": "the Materials Project"}, {"formula": "LaCl3", "space_group": "P6_3/m", "share_of_atoms": 0.4, "formation_energy_eV_per_atom": -2.871, "structure_is_from": "the Materials Project"}], "energy_above_that_mixture_meV_per_atom": 80}, "notes_on_the_results": {"notes": ["DFT reaches this structure both by itself and after a learned potential has taken the relaxation's first steps. No distortion of lower symmetry was looked for, except any that an order of spins or orbitals brings, so the crystal may be unstable against one.", "The crystal's relaxation began in space group P-1 with 10 atoms in the primitive cell, and ended within 0.03 Å of the higher symmetry of space group R-3.", "Through its 6 Cl, Ag1 shares edges with 6 Ag, and corners with 6 La. Through its 6 Cl, Ag2 shares a face with 1 La, edges with 6 Ag, and corners with 3 La. Through its 6 Cl, La shares faces with 2 Ag, and corners with 12 Ag.", "No moments survive from a start with parallel spins.", "The band gap is indirect, from a point near k = (0.44, −0.28, 0.22) to Γ. The least direct gap lies at Γ. Here k is in the reciprocal axes of the conventional cell."], "on_the_method": {"known_error": "On compounds with a large volume per atom in our tests, it missed measured formation enthalpies by 0.06 eV per atom and volumes by 1.7% on average. Its competing phases and elements may have used any of our builds. Put on one zero, their energies agreed within 0.13 meV per atom in nine of ten, but about one magnetic run in fifty ended in another state."}}, "run_times": {"relaxation_and_ground_state": ["The learned potential PET-MAD, first guess at the structure, which DFT may not use (10 atoms): 15 s on 4 vCPUs (AMD EPYC).", "r²SCAN+rVV10 single point, 2 runs (10 atoms, 48 k-points, spin-polarised): 10 s each on 16 vCPUs (Intel Xeon).", "r²SCAN+rVV10 relaxation, 3 runs (10 atoms): from 11 s (3×3×3 k-mesh, 5 steps) to 16 s (48 k-points, 8 steps) on 16 vCPUs, summing to 40 s.", "r²SCAN+rVV10 single point with band energies, 2 runs (10 atoms, 48 k-points): 6 s (bands at 59 k-points) and 14 s (bands at 113 k-points) on 16 vCPUs.", "Together these used 22 vCPU-minutes."]}}